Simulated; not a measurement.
{"subject": "A step of wet etching: the Si–N bond of SiF₃–NHSiH₃, attacked in water by water, helped by NH₃, with 3 further water molecules", "context": "The cluster is a free molecule that stands for one site of silicon nitride, with no lattice to hold it. The etchant is met in ammonia and the SC-1 clean. Clusters and etchants are crossed systematically, so this needn't be a workable etch, and one step's rate isn't a film's etch rate.", "cluster_smiles": "F[Si:1](F)(F)[NH:2][SiH3]", "etchant_smiles": "[OH2:3].N", "numbered_atoms": "1 is the centre, 2 leaves it, and 3 or an atom like it attacks. Protons on N, O, S and halogens are free to move, so the names are of the starting forms.", "total_charge": 0, "method": {"search": "A learned potential (OrbMol-v2), with a correction for the solvent that we fitted to DFT, searched at random for the complexes, intermediates and saddles, with protons passing directly or by way of the other molecules. It kept only paths on which the named etchant breaks the named bond, though a water may bind the centre too, and which leave the cluster's other bonds whole. So an attack by another of the molecules, on another bond or on a capping group may be faster. Most of that search ran on a quicker network that we taught to copy the potential, which then refined the lowest. All structures are closed shells, so no path by way of radicals, or of the solid's own electrons and holes, was searched.", "structures_and_vibrations": "B3LYP-D4 in PySCF, in a C-PCM continuum of water with SMD's radii (but at least 2 Å for metals), then converged the lowest candidates, followed each saddle downhill to both its ends by relaxations in short steps, and gave the vibrations, by differences of its forces. Its basis is def2-SVP on H to F, and def2-TZVP on heavier atoms without the main groups' f functions, with diffuse functions on N, chalcogens and halogens. Every structure, vibration and energy here is from DFT or beyond. ", "energies": "Final energies are single points by PySCF, in the def2-TZVPD basis with density fitting, in SMD's continuum of water at 25 °C, with SMD18's radii for Br and I and at least 2 Å for each metal. Elements past Kr have def2's scalar-relativistic core potentials, and there is no other relativity, no spin–orbit coupling and no counterpoise correction. The second continuum is C-PCM, with 1.2 times the van der Waals radii (1.32 Å for H, and at least 2.4 Å for metals) and no surface tensions. The values in a vacuum are on the same structures. There most ions with two or more negative charges don't bind their last electrons, which only the basis holds in. CCSD(T) is a composite estimate of its basis limit in a vacuum, with ωB97M-V's solvation energy added: Hartree–Fock in quadruple zeta, MP2's correlation extrapolated from triple and quadruple zeta (both by PySCF), and Psi4's DLPNO-CCSD(T) less its local MP2 in triple zeta, with its normal cut-offs, but for a tight one on pairs and looser ones on triples. The bases are jun-cc-pV(n+d)Z for H, B to F and Al to Cl, cc-pwCVnZ for the d block, and aug-cc-pwCVnZ less its highest diffuse shell for the heavier p block, with core potentials from Cu on. The d block's outer cores and the heavier p block's d shells are correlated, and other cores are frozen. On 14 small reactions of ours, the local approximation was 0.014 eV (0.6% of their mean size) from canonical CCSD(T) on average, and at most 0.04 eV (3%), and bound every complex a little too weakly.", "charges_and_bond_orders": "Charges, Wiberg's bond orders (both in intrinsic atomic orbitals) and frontier levels are ωB97M-V's in SMD. Atoms are numbered by their lines in that point's own structure, and angles are in degrees.", "free_energies": "A free energy adds to each method's energy the zero-point and thermal terms of a rigid rotor and harmonic oscillator, with Grimme's free-rotor entropy for soft modes, at 1 mol/L. Each state is the lowest arrangement that was found for it, with no symmetry number or entropy of conformers, so values are for one bond. Changes of conformer and of hydrogen bonds, the moves of protons away from an intermediate's centre or within the reactants' and products' complexes, and a metal's uptake of water are all taken to be fast.", "barriers_and_rates": "The barrier is the largest rise in free energy along the path, from the separate reactants, their complex, or any intermediate that is reached before that rise's top. B3LYP-D4, with estimated thermal terms, judges which minima off the path are so reached. But where such a minimum seemed deep enough to raise the barrier, and its way in lay within about 30 kJ/mol of that top, ωB97M-V at 25 °C settles it for all methods. Every method's barrier is along the path that is lowest by ωB97M-V, which needn't be its own lowest. Rates are Eyring's, with no tunnelling or recrossing. The continuum is that of pure water at 25 °C at every temperature, which is a rough stand-in for a hot or concentrated bath, and its own entropy is counted in the energy. Bringing molecules together costs a gas's entropy here, so a barrier from the separate reactants probably grows too fast with temperature, by roughly 15 kJ/mol in 100 K, and these rates give no reliable activation energy."}, "known_errors": "These calculations missed their check against measurements, in every method. On 31 measured rates of molecules in water, ωB97M-V's barriers are 13 kJ/mol (17%) off on average, which is over a hundredfold in rate. It orders 49 of 53 clearly different pairs of molecules' rates rightly, but its differences are about as far off as the measured ones are large. Against 19 etch rates of Si, Ge and their compounds, each taken as one site's barrier, it's 27 kJ/mol (30%) off, and orders only 16 of 21 clear pairs rightly, so it doesn't predict selectivities. Its 22 activation energies are 30 kJ/mol (51%) too low on average. No molecule tested an oxidation, fluoride's attack on Si, or any bond of Si or Ge but Si–O, and nothing tested HfO₂, ZrO₂, a low-k film or any III–V compound but AlN. For Si–N bonds, ωB97M-V's barriers are 38 kJ/mol (40%) too low on average against six etch rates of silicon nitride, and they wrongly make it faster than silica in dilute HF. Water's own path also runs in such a bath, so a barrier above water's doesn't mean that this etchant slows the step. In our own tests, three new searches in place of the one, with an earlier and less thorough way of following them up, moved 102 barriers by 4 kJ/mol (6%) on average, 13 of them by over 10, and by at most 26. Converging and vibrating the structures again in a triple-zeta basis on every atom moved 21 smaller cases' barriers by 1.2 kJ/mol (1.4%) on average, and by at most 4. The forces leave out the grid's response. Adding it, on a finer grid, moved 34 structures' free energies by 0.3 kJ/mol on average (0.4% of a typical barrier), and by at most 3.", "separate_reactants": {"about": "The zero of every level is the cluster alone at 1 mol/L, and the etchant together with its waters at 1 mol/L, each in the continuum.", "cluster": {"centre": "Si2", "centre's_charge": 2.09, "centre's_neighbours": [{"atoms": "Si2–N5", "group": "NH(Si), which leaves", "length_ang": 1.665, "bond_order": 0.86, "charge": -1.22, "hydrogen_bonds_accepted": 0}, {"atoms": "Si2–F1", "group": "F", "length_ang": 1.595, "bond_order": 0.65, "charge": -0.57, "hydrogen_bonds_accepted": 0, "angle_from_the_leaving_atom": 115}, {"atoms": "Si2–F3", "group": "F", "length_ang": 1.59, "bond_order": 0.65, "charge": -0.57, "hydrogen_bonds_accepted": 0, "angle_from_the_leaving_atom": 111}, {"atoms": "Si2–F4", "group": "F", "length_ang": 1.592, "bond_order": 0.65, "charge": -0.57, "hydrogen_bonds_accepted": 0, "angle_from_the_leaving_atom": 113}], "highest_filled_eV": -10.574, "lowest_empty_eV": 0.729, "imaginary_modes_counted_as_real_per_cm": ["52i"]}, "etchant_with_its_waters": {"molecules": "NH₃ + 4 H₂O", "highest_filled_eV": -10.638, "imaginary_modes_counted_as_real_per_cm": ["34i"]}}, "mechanism": "associative: the centre takes a new group, and the bond breaks afterwards", "lowest_path_found": [{"point": "the reactants' complex", "molecules": "Si₂H₄NF₃ + NH₃ + 4 H₂O", "free_energy_at_25_C_kJ_per_mol": {"ωB97M-V": 25.5, "PBE0-D3(BJ)": 21.1, "r²SCAN-D4": 20.1, "LC-ωPBE-D3(BJ)": 25.9, "ωB97M-V in C-PCM": 30.3}, "energy_without_thermal_terms_by_ωB97M-V_kJ_per_mol": -30.8, "centre": "Si2", "centre's_charge": 2.07, "centre's_neighbours": [{"atoms": "Si2–N5", "group": "NH(Si), which leaves", "length_ang": 1.657, "bond_order": 0.88, "charge": -1.23, "hydrogen_bonds_accepted": 0}, {"atoms": "Si2–F1", "group": "F", "length_ang": 1.596, "bond_order": 0.65, "charge": -0.57, "hydrogen_bonds_accepted": 0, "angle_from_the_leaving_atom": 114}, {"atoms": "Si2–F3", "group": "F", "length_ang": 1.598, "bond_order": 0.64, "charge": -0.57, "hydrogen_bonds_accepted": 0, "angle_from_the_leaving_atom": 116}, {"atoms": "Si2–F4", "group": "F", "length_ang": 1.592, "bond_order": 0.65, "charge": -0.57, "hydrogen_bonds_accepted": 0, "angle_from_the_leaving_atom": 112}], "imaginary_modes_counted_as_real_per_cm": ["21i"]}, {"point": "held point 1", "what": "No lower saddle was found for this part, in which Si2–O7 forms. In its place this is the structure relaxed with Si2–O7 held apart, from which DFT falls to the bonded side when it's let go.", "force_left_on_that_bond_eV_per_ang": 0.04, "free_energy_at_25_C_kJ_per_mol": {"ωB97M-V": 26.6, "PBE0-D3(BJ)": 28.3, "r²SCAN-D4": 24.4, "LC-ωPBE-D3(BJ)": 28.6, "ωB97M-V in C-PCM": 33.3}, "energy_without_thermal_terms_by_ωB97M-V_kJ_per_mol": -30.6, "centre": "Si2", "centre's_charge": 2.07, "centre's_neighbours": [{"atoms": "Si2–N5", "group": "NH(Si), which leaves", "length_ang": 1.663, "bond_order": 0.86, "charge": -1.21, "hydrogen_bonds_accepted": 0}, {"atoms": "Si2–F1", "group": "F", "length_ang": 1.594, "bond_order": 0.65, "charge": -0.57, "hydrogen_bonds_accepted": 0, "angle_from_the_leaving_atom": 110}, {"atoms": "Si2–F3", "group": "F", "length_ang": 1.594, "bond_order": 0.65, "charge": -0.57, "hydrogen_bonds_accepted": 0, "angle_from_the_leaving_atom": 115}, {"atoms": "Si2–F4", "group": "F", "length_ang": 1.595, "bond_order": 0.65, "charge": -0.57, "hydrogen_bonds_accepted": 0, "angle_from_the_leaving_atom": 116}, {"atoms": "Si2–O7", "group": "OH₂", "length_ang": 3.369, "bond_order": 0, "charge": -0.85, "hydrogen_bonds_accepted": 0, "angle_from_the_leaving_atom": 74}], "other_imaginary_modes_counted_as_real_per_cm": ["22i"]}, {"point": "intermediate 1", "what": "an adduct", "molecules": "Si₂H₆NOF₃ + NH₃ + 3 H₂O", "free_energy_at_25_C_kJ_per_mol": {"ωB97M-V": 7.5, "PBE0-D3(BJ)": 7.0, "r²SCAN-D4": -0.1, "LC-ωPBE-D3(BJ)": 5.6, "ωB97M-V in C-PCM": 12.6}, "energy_without_thermal_terms_by_ωB97M-V_kJ_per_mol": -61.6, "centre": "Si2", "centre's_charge": 1.98, "centre's_neighbours": [{"atoms": "Si2–N5", "group": "NH(Si), which leaves", "length_ang": 1.707, "bond_order": 0.79, "charge": -1.2, "hydrogen_bonds_accepted": 0}, {"atoms": "Si2–F1", "group": "F", "length_ang": 1.684, "bond_order": 0.52, "charge": -0.62, "hydrogen_bonds_accepted": 0, "angle_from_the_leaving_atom": 93}, {"atoms": "Si2–F3", "group": "F", "length_ang": 1.632, "bond_order": 0.6, "charge": -0.6, "hydrogen_bonds_accepted": 0, "angle_from_the_leaving_atom": 123}, {"atoms": "Si2–F4", "group": "F", "length_ang": 1.633, "bond_order": 0.59, "charge": -0.6, "hydrogen_bonds_accepted": 0, "angle_from_the_leaving_atom": 122}, {"atoms": "Si2–O7", "group": "OH₂", "length_ang": 1.872, "bond_order": 0.42, "charge": -0.73, "hydrogen_bonds_accepted": 0, "angle_from_the_leaving_atom": 92}], "imaginary_modes_counted_as_real_per_cm": ["42i", "32i"]}, {"point": "saddle 1", "what": "Between the two ends of its descents, H16 moves from O7 to O11 and H25 moves from O11 to N8.", "unstable_mode_per_cm": "565i", "that_mode_mostly_changes": ["O11–H16", "O7–H16", "N8–H25"], "free_energy_at_25_C_kJ_per_mol": {"ωB97M-V": 4.9, "PBE0-D3(BJ)": -0.8, "r²SCAN-D4": -11.9, "LC-ωPBE-D3(BJ)": -0.8, "ωB97M-V in C-PCM": 7.9}, "energy_without_thermal_terms_by_ωB97M-V_kJ_per_mol": -50.4, "note": "By ωB97M-V, with the thermal terms, it lies under a neighbouring minimum, and so is no barrier from that side.", "centre": "Si2", "centre's_charge": 1.97, "centre's_neighbours": [{"atoms": "Si2–N5", "group": "NH(Si), which leaves", "length_ang": 1.717, "bond_order": 0.78, "charge": -1.2, "hydrogen_bonds_accepted": 0}, {"atoms": "Si2–F1", "group": "F", "length_ang": 1.644, "bond_order": 0.59, "charge": -0.61, "hydrogen_bonds_accepted": 0, "angle_from_the_leaving_atom": 121}, {"atoms": "Si2–F3", "group": "F", "length_ang": 1.699, "bond_order": 0.51, "charge": -0.65, "hydrogen_bonds_accepted": 0, "angle_from_the_leaving_atom": 93}, {"atoms": "Si2–F4", "group": "F", "length_ang": 1.709, "bond_order": 0.48, "charge": -0.64, "hydrogen_bonds_accepted": 0, "angle_from_the_leaving_atom": 91}, {"atoms": "Si2–O7", "group": "OH₂", "length_ang": 1.713, "bond_order": 0.59, "charge": -0.77, "hydrogen_bonds_accepted": 0, "angle_from_the_leaving_atom": 125}], "other_changing_bonds": [{"atoms": "O7–H16", "length_ang": 1.142, "bond_order": 0.47}, {"atoms": "N8–H25", "length_ang": 1.457, "bond_order": 0.3}, {"atoms": "O11–H16", "length_ang": 1.28, "bond_order": 0.36}, {"atoms": "O11–H25", "length_ang": 1.097, "bond_order": 0.55}]}, {"point": "intermediate 2", "what": "an adduct", "molecules": "Si₂H₅NOF₃⁻ + NH₄⁺ + 3 H₂O", "free_energy_at_25_C_kJ_per_mol": {"ωB97M-V": -38.2, "PBE0-D3(BJ)": -37.6, "r²SCAN-D4": -43.0, "LC-ωPBE-D3(BJ)": -42.1, "ωB97M-V in C-PCM": -30.5}, "energy_without_thermal_terms_by_ωB97M-V_kJ_per_mol": -115.4, "centre": "Si2", "centre's_charge": 1.95, "centre's_neighbours": [{"atoms": "Si2–N5", "group": "NH(Si), which leaves", "length_ang": 1.736, "bond_order": 0.73, "charge": -1.19, "hydrogen_bonds_accepted": 1}, {"atoms": "Si2–F1", "group": "F", "length_ang": 1.694, "bond_order": 0.51, "charge": -0.65, "hydrogen_bonds_accepted": 0, "angle_from_the_leaving_atom": 92}, {"atoms": "Si2–F3", "group": "F", "length_ang": 1.643, "bond_order": 0.59, "charge": -0.6, "hydrogen_bonds_accepted": 0, "angle_from_the_leaving_atom": 120}, {"atoms": "Si2–F4", "group": "F", "length_ang": 1.754, "bond_order": 0.44, "charge": -0.62, "hydrogen_bonds_accepted": 1, "angle_from_the_leaving_atom": 89}, {"atoms": "Si2–O10", "group": "OH", "length_ang": 1.679, "bond_order": 0.69, "charge": -0.88, "hydrogen_bonds_accepted": 1, "angle_from_the_leaving_atom": 125}]}, {"point": "saddle 2", "what": "Between the two ends of its descents, H19 moves from N8 to N5.", "unstable_mode_per_cm": "442i", "that_mode_mostly_changes": ["N8–H19", "N5–H19"], "free_energy_at_25_C_kJ_per_mol": {"ωB97M-V": -4.6, "PBE0-D3(BJ)": -9.4, "r²SCAN-D4": -17.3, "LC-ωPBE-D3(BJ)": -11.0, "ωB97M-V in C-PCM": -1.0}, "energy_without_thermal_terms_by_ωB97M-V_kJ_per_mol": -66.2, "centre": "Si2", "centre's_charge": 1.99, "centre's_neighbours": [{"atoms": "Si2–N5", "group": "NH₂(Si), which leaves", "length_ang": 1.822, "bond_order": 0.57, "charge": -1.03, "hydrogen_bonds_accepted": 0}, {"atoms": "Si2–F1", "group": "F", "length_ang": 1.689, "bond_order": 0.52, "charge": -0.65, "hydrogen_bonds_accepted": 0, "angle_from_the_leaving_atom": 89}, {"atoms": "Si2–F3", "group": "F", "length_ang": 1.71, "bond_order": 0.49, "charge": -0.64, "hydrogen_bonds_accepted": 0, "angle_from_the_leaving_atom": 87}, {"atoms": "Si2–F4", "group": "F", "length_ang": 1.636, "bond_order": 0.61, "charge": -0.59, "hydrogen_bonds_accepted": 0, "angle_from_the_leaving_atom": 119}, {"atoms": "Si2–O7", "group": "OH", "length_ang": 1.651, "bond_order": 0.74, "charge": -0.9, "hydrogen_bonds_accepted": 1, "angle_from_the_leaving_atom": 120}], "other_changing_bonds": [{"atoms": "N5–H19", "length_ang": 1.187, "bond_order": 0.55}, {"atoms": "N8–H19", "length_ang": 1.462, "bond_order": 0.3}]}, {"point": "intermediate 3", "what": "an adduct", "molecules": "Si₂H₆NOF₃ + NH₃ + 3 H₂O", "free_energy_at_25_C_kJ_per_mol": {"ωB97M-V": -14.3, "PBE0-D3(BJ)": -14.3, "r²SCAN-D4": -20.7, "LC-ωPBE-D3(BJ)": -17.4, "ωB97M-V in C-PCM": -9.5}, "energy_without_thermal_terms_by_ωB97M-V_kJ_per_mol": -79.8, "centre": "Si2", "centre's_charge": 1.99, "centre's_neighbours": [{"atoms": "Si2–N5", "group": "NH₂(Si), which leaves", "length_ang": 1.965, "bond_order": 0.44, "charge": -0.95, "hydrogen_bonds_accepted": 0}, {"atoms": "Si2–F1", "group": "F", "length_ang": 1.639, "bond_order": 0.58, "charge": -0.59, "hydrogen_bonds_accepted": 0, "angle_from_the_leaving_atom": 86}, {"atoms": "Si2–F3", "group": "F", "length_ang": 1.643, "bond_order": 0.58, "charge": -0.59, "hydrogen_bonds_accepted": 1, "angle_from_the_leaving_atom": 86}, {"atoms": "Si2–F4", "group": "F", "length_ang": 1.674, "bond_order": 0.55, "charge": -0.63, "hydrogen_bonds_accepted": 0, "angle_from_the_leaving_atom": 174}, {"atoms": "Si2–O10", "group": "OH", "length_ang": 1.629, "bond_order": 0.78, "charge": -0.93, "hydrogen_bonds_accepted": 1, "angle_from_the_leaving_atom": 90}]}, {"point": "saddle 3", "what": "Between the two ends of its descents, H23 moves from O10 to N8.", "unstable_mode_per_cm": "735i", "that_mode_mostly_changes": ["N8–H23", "O10–H23"], "free_energy_at_25_C_kJ_per_mol": {"ωB97M-V": -14.7, "PBE0-D3(BJ)": -18.8, "r²SCAN-D4": -28.5, "LC-ωPBE-D3(BJ)": -20.9, "ωB97M-V in C-PCM": -9.7}, "energy_without_thermal_terms_by_ωB97M-V_kJ_per_mol": -72.4, "note": "By ωB97M-V, with the thermal terms, it lies under a neighbouring minimum, and so is no barrier from that side.", "centre": "Si2", "centre's_charge": 1.98, "centre's_neighbours": [{"atoms": "Si2–N5", "group": "NH₂(Si), which leaves", "length_ang": 1.987, "bond_order": 0.43, "charge": -0.95, "hydrogen_bonds_accepted": 0}, {"atoms": "Si2–F1", "group": "F", "length_ang": 1.642, "bond_order": 0.58, "charge": -0.6, "hydrogen_bonds_accepted": 0, "angle_from_the_leaving_atom": 86}, {"atoms": "Si2–F3", "group": "F", "length_ang": 1.638, "bond_order": 0.58, "charge": -0.6, "hydrogen_bonds_accepted": 0, "angle_from_the_leaving_atom": 86}, {"atoms": "Si2–F4", "group": "F", "length_ang": 1.683, "bond_order": 0.55, "charge": -0.63, "hydrogen_bonds_accepted": 0, "angle_from_the_leaving_atom": 173}, {"atoms": "Si2–O10", "group": "OH", "length_ang": 1.621, "bond_order": 0.8, "charge": -0.96, "hydrogen_bonds_accepted": 2, "angle_from_the_leaving_atom": 90}], "other_changing_bonds": [{"atoms": "N8–H23", "length_ang": 1.319, "bond_order": 0.41}, {"atoms": "O10–H23", "length_ang": 1.183, "bond_order": 0.44}]}, {"point": "intermediate 4", "what": "an adduct", "molecules": "Si₂H₅NOF₃⁻ + NH₄⁺ + 3 H₂O", "free_energy_at_25_C_kJ_per_mol": {"ωB97M-V": -7.8, "PBE0-D3(BJ)": -9.8, "r²SCAN-D4": -17.9, "LC-ωPBE-D3(BJ)": -13.8, "ωB97M-V in C-PCM": -0.5}, "energy_without_thermal_terms_by_ωB97M-V_kJ_per_mol": -79.1, "centre": "Si2", "centre's_charge": 1.97, "centre's_neighbours": [{"atoms": "Si2–N5", "group": "NH₂(Si), which leaves", "length_ang": 2.078, "bond_order": 0.36, "charge": -0.95, "hydrogen_bonds_accepted": 0}, {"atoms": "Si2–F1", "group": "F", "length_ang": 1.645, "bond_order": 0.57, "charge": -0.6, "hydrogen_bonds_accepted": 0, "angle_from_the_leaving_atom": 83}, {"atoms": "Si2–F3", "group": "F", "length_ang": 1.64, "bond_order": 0.58, "charge": -0.6, "hydrogen_bonds_accepted": 0, "angle_from_the_leaving_atom": 84}, {"atoms": "Si2–F4", "group": "F", "length_ang": 1.684, "bond_order": 0.54, "charge": -0.64, "hydrogen_bonds_accepted": 0, "angle_from_the_leaving_atom": 169}, {"atoms": "Si2–O10", "group": "O", "length_ang": 1.591, "bond_order": 0.9, "charge": -1.05, "hydrogen_bonds_accepted": 3, "angle_from_the_leaving_atom": 91}]}, {"point": "saddle 4", "what": "Between the two ends of its descents, Si2–N5 breaks.", "unstable_mode_per_cm": "153i", "that_mode_mostly_changes": ["Si2–N5"], "free_energy_at_25_C_kJ_per_mol": {"ωB97M-V": -10.6, "PBE0-D3(BJ)": -11.4, "r²SCAN-D4": -19.9, "LC-ωPBE-D3(BJ)": -12.9, "ωB97M-V in C-PCM": -4.0}, "energy_without_thermal_terms_by_ωB97M-V_kJ_per_mol": -75.0, "note": "By ωB97M-V, with the thermal terms, it lies under a neighbouring minimum, and so is no barrier from that side.", "centre": "Si2", "centre's_charge": 1.99, "centre's_neighbours": [{"atoms": "Si2–N5", "group": "NH₂(Si), which leaves", "length_ang": 2.345, "bond_order": 0.24, "charge": -0.97, "hydrogen_bonds_accepted": 0}, {"atoms": "Si2–F1", "group": "F", "length_ang": 1.622, "bond_order": 0.6, "charge": -0.59, "hydrogen_bonds_accepted": 0, "angle_from_the_leaving_atom": 81}, {"atoms": "Si2–F3", "group": "F", "length_ang": 1.624, "bond_order": 0.6, "charge": -0.59, "hydrogen_bonds_accepted": 0, "angle_from_the_leaving_atom": 80}, {"atoms": "Si2–F4", "group": "F", "length_ang": 1.661, "bond_order": 0.56, "charge": -0.62, "hydrogen_bonds_accepted": 0, "angle_from_the_leaving_atom": 170}, {"atoms": "Si2–O10", "group": "O", "length_ang": 1.578, "bond_order": 0.94, "charge": -1.05, "hydrogen_bonds_accepted": 3, "angle_from_the_leaving_atom": 88}]}, {"point": "the products' complex", "molecules": "SiH₂O₂F₃⁻ + SiH₅N + NH₄⁺ + 2 H₂O", "free_energy_at_25_C_kJ_per_mol": {"ωB97M-V": -62.1, "PBE0-D3(BJ)": -60.4, "r²SCAN-D4": -70.4, "LC-ωPBE-D3(BJ)": -64.6, "ωB97M-V in C-PCM": -61.1}, "energy_without_thermal_terms_by_ωB97M-V_kJ_per_mol": -133.4, "centre": "Si2", "centre's_charge": 1.99, "centre's_neighbours": [{"atoms": "Si2–N5", "group": "NH₂(Si), which leaves", "length_ang": 3.904, "bond_order": 0, "charge": -1.0, "hydrogen_bonds_accepted": 1}, {"atoms": "Si2–F1", "group": "F", "length_ang": 1.648, "bond_order": 0.58, "charge": -0.61, "hydrogen_bonds_accepted": 0}, {"atoms": "Si2–F3", "group": "F", "length_ang": 1.697, "bond_order": 0.5, "charge": -0.66, "hydrogen_bonds_accepted": 0}, {"atoms": "Si2–F4", "group": "F", "length_ang": 1.717, "bond_order": 0.5, "charge": -0.66, "hydrogen_bonds_accepted": 0}, {"atoms": "Si2–O9", "group": "OH", "length_ang": 1.661, "bond_order": 0.71, "charge": -0.9, "hydrogen_bonds_accepted": 1}, {"atoms": "Si2–O10", "group": "OH", "length_ang": 1.682, "bond_order": 0.67, "charge": -0.89, "hydrogen_bonds_accepted": 1}]}], "barrier": {"at_25_C_kJ_per_mol": {"ωB97M-V": 33.7, "PBE0-D3(BJ)": 28.3, "r²SCAN-D4": 25.8, "LC-ωPBE-D3(BJ)": 31.2, "ωB97M-V in C-PCM": 33.3}, "range_over_the_methods_kJ_per_mol": 7.9, "that_range_as_percent_of_ωB97M-V's_barrier": 23, "by_ωB97M-V_it_runs": "from intermediate 2 to saddle 2", "its_parts_by_ωB97M-V_kJ_per_mol": {"energy_in_a_vacuum": 19.6, "the_continuum": 29.6, "zero_point_energy": -13.6, "thermal_enthalpy": 0.0, "minus_T_times_entropy": -1.9}, "the_same_rise_by_the_structures'_B3LYP-D4_kJ_per_mol": 29.3}, "rates": [{"celsius": 25, "barrier_by_ωB97M-V_kJ_per_mol": 33.7, "log10_of_the_rate_per_second_with_1_mol_per_L_of_etchant": {"ωB97M-V": 6.9, "PBE0-D3(BJ)": 7.8, "r²SCAN-D4": 8.3, "LC-ωPBE-D3(BJ)": 7.3, "ωB97M-V in C-PCM": 7.0}}, {"celsius": 80, "barrier_by_ωB97M-V_kJ_per_mol": 36.4, "log10_of_the_rate_per_second_with_1_mol_per_L_of_etchant": {"ωB97M-V": 7.5, "PBE0-D3(BJ)": 7.2, "r²SCAN-D4": 7.8, "LC-ωPBE-D3(BJ)": 7.2, "ωB97M-V in C-PCM": 6.5}}], "another_path": {"mechanism": "associative: the centre takes a new group, and the bond breaks afterwards", "points": ["the reactants' complex", {"point": "saddle 5", "what": "Between the two ends of its descents, Si2–O10 forms, H16 moves from O7 to N8 and H23 moves from O10 to O7.", "unstable_mode_per_cm": "25i", "that_mode_mostly_changes": ["Si2–O10"], "free_energy_at_25_C_kJ_per_mol": {"ωB97M-V": 28.7, "PBE0-D3(BJ)": 30.0, "r²SCAN-D4": 25.6, "LC-ωPBE-D3(BJ)": 31.5, "ωB97M-V in C-PCM": 31.2}, "energy_without_thermal_terms_by_ωB97M-V_kJ_per_mol": -27.7, "centre": "Si2", "centre's_charge": 2.06, "centre's_neighbours": [{"atoms": "Si2–N5", "group": "NH(Si), which leaves", "length_ang": 1.667, "bond_order": 0.86, "charge": -1.21, "hydrogen_bonds_accepted": 0}, {"atoms": "Si2–F1", "group": "F", "length_ang": 1.594, "bond_order": 0.65, "charge": -0.57, "hydrogen_bonds_accepted": 0, "angle_from_the_leaving_atom": 116}, {"atoms": "Si2–F3", "group": "F", "length_ang": 1.599, "bond_order": 0.64, "charge": -0.58, "hydrogen_bonds_accepted": 0, "angle_from_the_leaving_atom": 109}, {"atoms": "Si2–F4", "group": "F", "length_ang": 1.594, "bond_order": 0.65, "charge": -0.57, "hydrogen_bonds_accepted": 0, "angle_from_the_leaving_atom": 116}, {"atoms": "Si2–O10", "group": "OH₂", "length_ang": 2.929, "bond_order": 0.05, "charge": -0.77, "hydrogen_bonds_accepted": 1, "angle_from_the_leaving_atom": 74}]}, "intermediate 2", "saddle 2", "intermediate 3", "saddle 3", "intermediate 4", "saddle 4", "the products' complex"], "barrier_at_25_C_kJ_per_mol": {"ωB97M-V": 33.7, "PBE0-D3(BJ)": 30.0, "r²SCAN-D4": 25.8, "LC-ωPBE-D3(BJ)": 31.5, "ωB97M-V in C-PCM": 31.2}}, "net_reaction": {"about": "That bond's reaction with the neutral reagent, between separate molecules in the continuum with no explicit water, each at 1 mol/L but for water, which is pure. Against eight measured equilibria, ωB97M-V's net reactions are 28 kJ/mol (109%) too favourable for the four in which HF replaces a borate's OH, and 6 (47%) off on average for the rest.", "smiles": "F[Si](F)(F)N[SiH3] + O >> N[SiH3] + O[Si](F)(F)F", "free_energy_at_25_C_kJ_per_mol": {"ωB97M-V": -30.4, "PBE0-D3(BJ)": -28.5, "r²SCAN-D4": -34.3, "LC-ωPBE-D3(BJ)": -26.5, "CCSD(T)": -30.7, "ωB97M-V in C-PCM": -35.9}, "energy_without_thermal_terms_by_ωB97M-V_kJ_per_mol": -14.7}, "other_saddles_or_held_points": {"about": "These are the structures' own B3LYP-D4 energies, with no thermal terms, above the reactants' complex. None is on the paths above.", "list": [{"between": ["the products' complex", "an adduct"], "is_a_saddle": true, "energy_kJ_per_mol": -65.2, "changing_bonds_ang": ["Si–N 2.67"]}, {"between": ["intermediate 2", "an adduct"], "is_a_saddle": true, "energy_kJ_per_mol": -29.0, "changing_bonds_ang": ["Si–O 2.42"]}, {"between": ["an adduct", "an adduct"], "is_a_saddle": true, "energy_kJ_per_mol": -12.0, "changing_bonds_ang": ["N–H 1.28", "O–H 1.25"]}]}, "starts_in_the_search": 8945, "doubts": ["Some of these results are doubtful; see the notes after them."], "series": ["Si–NHSiH₃, with NH₂ or F on the centre, in which what changes is the number of F groups on the centre", "Si–NHSiH₃, with OH or F on the centre, in which what changes is the number of F groups on the centre", "SiF–NHSiH₃, with F or NHSiH₃ on the centre, in which what changes is the number of NHSiH₃ groups on the centre", "SiF₃ bound to N, in which what changes is the group that leaves", "SiF₃ bound to SiH₃ through a bridge, in which what changes is the bridge", "SiF₃–NHSiH₃ with each etchant"], "structures_ang": {"the separate cluster": ["F -2.493 -0.786 0.443", "Si -0.960 -1.150 0.191", "F -0.866 -1.523 -1.352", "F -0.737 -2.488 1.025", "N 0.131 0.044 0.590", "Si 0.981 1.204 -0.412", "H 0.312 0.137 1.595", "H 0.671 2.580 0.040", "H 0.517 0.998 -1.800", "H 2.444 0.985 -0.320"], "the reactants' complex": ["F -0.118 -2.758 0.970", "Si -0.452 -2.004 -0.397", "F 0.990 -1.650 -0.988", "F -1.047 -3.099 -1.388", "N -1.485 -0.722 -0.210", "Si -2.898 -0.227 -1.104", "O 2.690 -0.252 1.340", "N 0.676 1.366 -2.341", "O -0.715 1.121 1.863", "O 1.377 1.873 0.219", "O 0.792 -0.811 3.247", "H 1.175 1.923 -3.038", "H -2.657 1.077 -1.771", "H -3.186 -1.262 -2.121", "H -4.052 -0.078 -0.185", "H 2.732 -0.936 0.655", "H 2.264 0.524 0.895", "H -1.226 -0.063 0.559", "H -0.322 1.520 -2.502", "H 0.862 0.385 -2.560", "H -0.261 0.470 2.445", "H 0.014 1.499 1.318", "H 1.125 1.717 -0.755", "H 1.811 2.738 0.251", "H 1.516 -0.688 2.582", "H 0.395 -1.665 3.018"], "held point 1": ["F -0.524 -1.639 3.373", "Si -0.973 -1.319 1.878", "F -2.566 -1.289 1.903", "F -0.609 -2.631 1.046", "N -0.255 0.086 1.351", "Si 0.942 1.140 2.066", "O -2.073 -0.855 -1.272", "N 2.244 -1.835 -0.456", "O -2.533 1.883 -0.702", "O 0.175 2.097 -1.105", "O 0.583 -0.420 -2.053", "H -0.543 0.371 0.411", "H 0.434 2.529 2.130", "H 1.202 0.634 3.432", "H 2.199 1.118 1.282", "H -1.151 -0.765 -1.599", "H -2.346 0.069 -1.088", "H 1.714 -2.545 0.054", "H 2.687 -1.237 0.246", "H 2.999 -2.324 -0.942", "H -3.025 2.359 -1.388", "H -1.581 2.078 -0.886", "H 0.403 1.237 -1.539", "H 0.516 2.787 -1.692", "H 1.230 -0.957 -1.479", "H 0.850 -0.571 -2.972"], "intermediate 1": ["F -0.693 -1.546 2.865", "Si -1.109 -1.091 1.298", "F -2.689 -1.006 1.699", "F -0.631 -2.539 0.713", "N -0.080 0.269 1.325", "Si 0.993 0.753 2.600", "O -1.669 -0.722 -0.449", "N 2.389 -1.480 -0.626", "O -2.581 1.699 -0.781", "O -0.038 2.142 -1.628", "O 0.351 -0.552 -2.074", "H -0.046 0.856 0.493", "H 1.705 1.964 2.116", "H 0.279 1.099 3.855", "H 2.004 -0.285 2.924", "H -0.922 -0.733 -1.135", "H -2.130 0.171 -0.572", "H 2.028 -2.153 0.055", "H 2.816 -0.721 -0.090", "H 3.146 -1.947 -1.131", "H -3.232 1.810 -1.491", "H -1.718 2.010 -1.158", "H 0.176 1.220 -1.909", "H 0.162 2.701 -2.393", "H 1.165 -0.929 -1.571", "H 0.322 -0.991 -2.937"], "saddle 1": ["F 0.125 -0.095 2.695", "Si -0.763 -0.607 1.409", "F -2.109 0.255 1.984", "F 0.625 -1.371 0.768", "N -1.601 -2.106 1.439", "Si -1.003 -3.662 0.978", "O -0.713 0.453 0.064", "N 3.136 0.228 -0.104", "O -2.019 2.672 -0.273", "O 0.078 3.387 -1.877", "O 1.087 0.789 -1.515", "H -2.561 -2.077 1.777", "H -0.619 -3.741 -0.455", "H 0.169 -4.100 1.779", "H -2.104 -4.634 1.210", "H 0.135 0.550 -0.694", "H -1.319 1.261 0.005", "H 2.790 -0.480 0.549", "H 3.472 1.020 0.449", "H 3.943 -0.167 -0.592", "H -2.845 2.580 -0.772", "H -1.358 3.035 -0.917", "H 0.516 2.507 -1.864", "H -0.110 3.562 -2.812", "H 2.008 0.562 -0.963", "H 1.039 0.178 -2.268"], "intermediate 2": ["F -0.716 3.125 -0.388", "Si 0.428 2.061 0.266", "F 1.381 3.324 0.707", "F 1.620 0.984 0.971", "N 0.672 1.276 -1.263", "Si 1.984 0.218 -1.692", "O -3.170 0.710 0.604", "N -0.462 -2.685 0.201", "O -1.638 -0.633 -1.278", "O -0.697 1.577 1.415", "O 1.209 -1.457 2.104", "H -0.891 0.003 -1.318", "H 1.875 -1.101 -1.023", "H 1.892 0.002 -3.160", "H 3.327 0.778 -1.394", "H -3.698 1.448 0.266", "H -2.337 1.121 0.942", "H -2.287 -0.195 -0.679", "H 0.174 -2.256 0.916", "H -1.170 -3.260 0.668", "H 0.086 -3.281 -0.428", "H -0.933 -1.926 -0.360", "H -0.378 0.914 2.045", "H 0.236 1.753 -2.053", "H 2.057 -1.911 2.222", "H 1.437 -0.588 1.712"], "saddle 2": ["F 1.931 -1.786 1.171", "Si 1.886 -0.566 0.003", "F 1.885 0.747 -1.093", "F 3.480 -0.785 -0.290", "N 1.388 0.623 1.292", "Si 2.031 2.303 1.249", "O 0.734 -1.385 -0.850", "N -1.242 0.780 1.011", "O -3.024 -1.023 -1.565", "O -0.712 -0.239 -2.825", "O -1.533 -2.324 0.347", "H 1.506 0.208 2.223", "H 1.178 3.102 0.349", "H 1.926 2.809 2.636", "H 3.441 2.299 0.815", "H -2.576 -1.514 -0.833", "H 0.315 -0.911 -1.615", "H -1.642 -0.161 1.064", "H 0.209 0.707 1.179", "H -1.691 1.353 1.729", "H -1.595 -0.431 -2.420", "H -3.507 -0.305 -1.128", "H -1.500 1.168 0.101", "H -0.644 0.728 -2.841", "H -0.651 -2.106 -0.043", "H -1.593 -3.291 0.335"], "intermediate 3": ["F -2.100 0.594 -2.043", "Si -0.630 0.797 -1.348", "F 0.671 0.651 -2.341", "F -0.691 2.445 -1.642", "N -0.575 -1.161 -1.204", "Si -2.012 -2.002 -0.497", "O 0.325 -0.725 2.299", "N -0.328 3.252 1.469", "O 3.238 -0.226 -1.176", "O -0.457 0.916 0.267", "O 1.760 -1.993 0.386", "H 0.280 -1.437 -0.680", "H -2.947 -2.269 -1.607", "H -2.612 -1.122 0.522", "H -1.535 -3.263 0.109", "H 0.018 -0.092 1.604", "H 0.821 -0.187 2.933", "H 2.782 -0.879 -0.600", "H 0.485 3.794 1.167", "H -0.252 3.147 2.484", "H -1.150 3.836 1.294", "H 2.516 0.163 -1.696", "H -0.418 1.861 0.701", "H -0.418 -1.533 -2.149", "H 1.893 -2.940 0.543", "H 1.338 -1.629 1.206"], "saddle 3": ["F -1.129 1.634 -1.746", "Si 0.130 1.136 -0.817", "F 1.545 0.867 -1.596", "F 0.569 2.735 -0.530", "N -0.360 -0.704 -1.385", "Si -0.828 -0.980 -3.099", "O -2.132 -1.001 1.238", "N 0.111 2.427 2.563", "O 1.833 -2.455 -0.544", "O -0.083 0.728 0.738", "O 1.497 -1.187 1.871", "H -1.127 -1.013 -0.770", "H -0.606 -2.410 -3.410", "H 0.023 -0.131 -3.956", "H -2.256 -0.636 -3.239", "H 0.895 -0.499 1.492", "H -2.961 -0.508 1.153", "H 2.685 -2.176 -0.912", "H -0.176 2.027 3.460", "H -0.478 3.245 2.386", "H 1.074 2.759 2.666", "H 1.805 -2.062 0.363", "H 0.014 1.551 1.581", "H 0.436 -1.325 -1.133", "H 0.942 -1.703 2.475", "H -1.423 -0.319 1.150"], "intermediate 4": ["F -2.143 0.371 -1.872", "Si -0.505 0.324 -2.020", "F 0.059 -0.336 -3.411", "F -0.507 1.857 -2.718", "N -0.750 -1.660 -1.452", "Si -1.746 -1.972 0.007", "O 1.568 -1.263 0.691", "N -0.304 1.739 1.537", "O 0.931 -0.268 3.138", "O 0.451 0.598 -0.778", "O 2.317 2.508 -0.896", "H 0.197 -2.033 -1.328", "H -3.147 -2.093 -0.447", "H -1.590 -0.849 0.949", "H -1.299 -3.234 0.637", "H 1.599 1.813 -0.896", "H 1.193 -0.539 0.098", "H 0.321 -0.887 3.567", "H 0.117 2.666 1.651", "H 0.073 1.086 2.259", "H -1.320 1.819 1.642", "H 1.208 -0.716 2.297", "H -0.062 1.339 0.578", "H -1.138 -2.170 -2.254", "H 1.969 3.220 -1.451", "H 2.509 -1.319 0.473"], "saddle 4": ["F -2.451 0.317 -1.605", "Si -0.887 0.742 -1.546", "F -0.273 1.006 -3.026", "F -1.204 2.346 -1.259", "N -0.656 -1.463 -2.311", "Si -1.019 -2.733 -1.139", "O 2.432 -0.809 -0.663", "N 1.124 2.354 1.110", "O 0.373 1.285 3.638", "O 0.039 0.350 -0.330", "O -0.806 -0.574 2.029", "H 0.315 -1.506 -2.635", "H 0.088 -2.788 -0.163", "H -1.154 -4.056 -1.800", "H -2.296 -2.404 -0.469", "H -0.439 -1.464 2.136", "H 1.537 -0.385 -0.559", "H -0.318 1.760 4.125", "H 2.139 2.395 0.973", "H 0.912 2.114 2.104", "H 0.721 3.268 0.881", "H -0.102 0.569 3.143", "H 0.698 1.597 0.488", "H -1.241 -1.515 -3.150", "H -0.504 -0.272 1.126", "H 2.972 -0.133 -1.098"], "the products' complex": ["F 3.308 0.761 0.769", "Si 1.761 0.202 0.666", "F 2.062 -0.271 -0.936", "F 1.531 0.648 2.308", "N -1.152 2.457 1.955", "Si -2.373 1.243 2.234", "O -0.914 0.823 -2.048", "N 0.360 -1.497 -2.960", "O 0.575 1.242 0.148", "O 1.464 -1.409 1.050", "O 0.337 -3.155 -0.695", "H -1.476 3.320 1.511", "H -1.692 0.026 2.735", "H -3.029 0.966 0.934", "H -3.420 1.633 3.217", "H -0.356 1.018 -1.248", "H -0.804 1.592 -2.628", "H -0.102 -1.921 -3.771", "H 1.330 -1.273 -3.203", "H -0.135 -0.614 -2.682", "H 0.357 -2.166 -2.152", "H 0.032 1.706 0.846", "H 0.776 -2.560 -0.035", "H 1.230 -1.552 1.979", "H -0.586 2.713 2.767", "H 0.915 -3.930 -0.763"], "saddle 5": ["F -0.476 -0.700 -1.366", "Si -1.768 0.129 -0.936", "F -2.370 0.665 -2.317", "F -2.824 -0.957 -0.438", "N -1.514 1.429 0.074", "Si -1.770 3.145 -0.122", "O 2.007 -0.483 1.082", "N 2.030 1.670 -0.650", "O -0.432 -3.475 0.380", "O -0.594 -0.986 1.505", "O 2.178 -2.917 -0.331", "H -1.131 1.140 0.979", "H -0.490 3.871 0.067", "H -2.287 3.376 -1.488", "H -2.743 3.640 0.881", "H 2.032 0.288 0.438", "H 2.168 -1.287 0.538", "H 1.498 1.471 -1.501", "H 1.597 2.491 -0.222", "H 2.965 1.955 -0.948", "H -0.577 -2.624 0.863", "H -0.505 -4.167 1.054", "H 0.377 -0.757 1.444", "H -0.830 -0.906 2.441", "H 2.208 -2.818 -1.294", "H 1.249 -3.193 -0.132"]}, "notes_on_the_results": {"doubts": ["For saddle 5: the surface is so flat that the vibrations don't confirm it as a saddle."]}, "run_times": ["search by a learned potential (OrbMol-v2) plus a model of solvation (26 atoms): 632 s on 32 vCPUs (Intel Xeon).", "convergence of saddles, with the descents to their ends, by B3LYP-D4 in C-PCM water, in PySCF, 9 runs (26 atoms): 290 to 654 s each on 8 vCPUs (AMD EPYC).", "relaxation of the lowest candidates by B3LYP-D4 in C-PCM water, in PySCF, 7 runs (26 atoms): 45 to 435 s each on 8 vCPUs (AMD EPYC, Intel Xeon).", "vibrations by B3LYP-D4 in C-PCM water, in PySCF, 12 runs (26 atoms): 625 to 1,028 s each on 16 vCPUs (AMD EPYC, Intel Xeon).", "search by a learned potential (OrbMol-v2) plus a model of solvation, 4 runs (3 to 10 atoms): 10 to 213 s each on 4 vCPUs (AMD EPYC).", "relaxation of the lowest candidates by B3LYP-D4 in C-PCM water, in PySCF, 5 runs (3 to 16 atoms): 16 to 163 s each on 4 vCPUs (AMD EPYC).", "vibrations by B3LYP-D4 in C-PCM water, in PySCF, 5 runs (3 to 16 atoms): 7 to 267 s each on 4 vCPUs (AMD EPYC).", "search by a learned potential (OrbMol-v2) plus a model of solvation (16 atoms): 433 s on 16 vCPUs (AMD EPYC).", "def2-TZVPD single points in PySCF, in four functionals in SMD water, and in ωB97M-V also in C-PCM and a vacuum, 17 runs (3 to 26 atoms): 18 to 1,019 s each on 4 vCPUs (AMD EPYC, Intel Xeon)."]}